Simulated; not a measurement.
{"formula": "ZrCoBi", "space_group": "F-43m", "property": "point defect", "of": {"defect": "Co vacancy"}, "method": {"name": "HSE06 supercell at one k-point, with the atoms held where r²SCAN left them after a search in PBEsol, and corrected for its size", "program": "VASP 6.6.1, with our DFT code for the band gap and the permittivities, and pydefect 0.10.1 for the correction", "known_error": "This sort of defect wasn't checked systematically, but donors' levels deeper than 0.1 eV were 0.3 eV from measured ones on average, and anion vacancies' 0.5 eV."}, "notes": ["Charges from +3 to −1 were calculated, in a supercell of 48 atoms whose images lie 10.7 Å apart. There, at one mean-value k-point, away from Γ, VASP relaxed eleven defect structures with PBEsol, and then, with r²SCAN, the best at each charge that the defect held. A relaxation stops, often at its first step in the second functional, once it is predicted to gain under 4 meV more in the first or 8 meV in the second, and that gain is counted. One that runs out of steps may have up to 50 meV left. The size correction (after Kumagai and Oba) uses a static permittivity of 28.", "Each charge's spin was chosen in PBEsol, at a k-point that splits degenerate levels, so a higher one may be the true one.", "HSE06 may make the gap of a non-magnetic compound of Co far too wide, as it does pyrite's by over 1 eV, so levels may lie nearer one edge or both than is given."], "caution": "Some of these results are doubtful; see the notes after them.", "structure": {"cell": {"a": 6.184}, "sites": [["Zr", "4a", 0, 0, 0], ["Co", "4c", 0.25, 0.25, 0.25], ["Bi", "4b", 0.5, 0.5, 0.5]], "relaxed_in": "r²SCAN", "starting_structure": "a calculated one from the Materials Project"}, "values": {"host_band_gap_eV": 1.31}, "ground_state": {"method": "r²SCAN", "program": "our DFT code", "energy_above_hull_meV_per_atom": 0, "magnetic_order": "none"}, "notes_on_the_results": {"notes": ["VASP then ran HSE06 on four of the defect's structures and on the perfect cell, with the atoms held. Those are the states that were stable in r²SCAN or might become so, and the hybrid hasn't tested any other charge. The valence-band top is the perfect cell's highest level, moved by r²SCAN's step from its k-point to the true top, and the gap of 1.3 eV is HSE06's by our DFT code. These values leave out spin–orbit coupling, which narrows the ground state's gap by 0.03 eV.", "A charge of +3 isn't counted, since its last carriers may belong to the host, and stay near the defect only in so small a cell. But it may be a real state of the defect.", "As the Fermi level rises through the gap, the defect's charge seems to go from +3 to +1, then 0. (+3/+1) isn't settled, and came out 0.75 eV above the valence-band top and 0.56 eV below the conduction-band bottom. It takes more than one electron at once, but there the charge +2 lies 0.09 eV higher, so near that a negative U isn't shown. (+1/0) came out shallow: no deeper state of its electron was found, and a hydrogen-like model with a calculated band mass of 1.5 free-electron masses binds it by roughly 0.026 eV. No negative state was found to be stable in the gap.", "Counting from the valence-band top, the study from r²SCAN's energies, in the same gap, has (+1/0) shallow, about 0.026 eV from the conduction-band bottom by a hydrogen-like model.", "At a charge of +1, its 4 nearest Zr (at first 2.68 Å away) move by under 0.05 Å on average, and its 4 nearest Bi (at first 2.68 Å away) move about 0.05 Å inwards. At a charge of +3, with two unpaired electrons and 68% of the atoms' spin on six Co, its 4 nearest Zr (at first 2.68 Å away) move about 0.05 Å outwards, and its 4 nearest Bi (at first 2.68 Å away) move by under 0.05 Å on average.", "In HSE06 some of the charge is in a band at a charge of 0, so that state is left out.", "At a charge of +3 the host's own atoms have taken moments in the hybrid, which the runs without spin lack. That can make it far too stable, so these levels and energies can't be trusted. This method can miss carriers that trap themselves on low-spin Co in its oxides, so it may miss one on Co here, and a shallow level may in truth be deep.", "These further numbers aren't settled. A state at a charge of 0 isn't counted, since some of the charge is in a band. If it is counted, then by HSE06's own states, at +3, +2, +1 and 0, (+1/0) lies 0.24 eV below the conduction-band bottom. The energy of so spread an electron depends on the cell. At its one k-point, the perfect crystal's lowest empty level lies 0.23 eV above the conduction-band bottom, and the electron gains up to 0.14 eV by exchange with itself.", "The remaining notes are on the crystal's structure and ground state.", "Spin–orbit coupling narrows the gap in r²SCAN little, if at all. In our tests on such compounds of Pb, Bi or Po, that gap was typically 20 to 30% narrower than HSE06's, which may itself be too wide."]}, "run_times": {"this_property": ["Our DFT code, r²SCAN single point (3 atoms, 6×6×6 k-mesh): 4 s on 4 vCPUs (AMD EPYC).", "Our DFT code, HSE06 single point with band energies (3 atoms, 6×6×6 k-mesh, bands at 2 k-points): 18 s on 16 vCPUs (AMD EPYC).", "Our DFT code, r²SCAN single point with band energies (3 atoms, 7×7×7 k-mesh, bands at 4 k-points): 5 s on 4 vCPUs (AMD EPYC).", "Our DFT code, r²SCAN DFPT Γ-point phonons, permittivity and Born charges with their ground state (3 atoms, 6×6×6 k-mesh, further k-points of its own for the field's response): 10 s on 4 vCPUs (AMD EPYC).", "pydefect, finite-size charge corrections, 15 runs: 2 s each on 4 vCPUs, summing to 30 s.", "Its runs, timed or not, include those on the perfect crystal, and the semilocal search for the defect's structures."]}}